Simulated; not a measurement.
{"fragment": "O", "formula": "O", "covered_by": "CH2CHCHCH2*, 2 in the cell, or 1.8 a nm²", "face": "Mo(110)", "about": "Part of a network of reactions for the thermal atomic layer deposition of Mo on itself. The slab was cut from the crystal at rev-vdW-DF2's lattice (a = 3.149 Å), and is 6.7 Å thick, with its lowest 50% of atoms held. In rev-vdW-DF2's tests of this slab with Cl, CO and an adatom, a finer k-mesh than the energies' moved an energy of adsorption by up to 0.03 eV (1.5%), a wider cell (where the site was the same) by 0.02 eV (0.8%), and more held layers by 0.02 eV (0.9%), where the percentages are of those energies' mean size. ", "method": "Plane-wave PAW DFT in our DFT code. rev-vdW-DF2 made the structures and vibrations, from starts that learned potentials proposed, and r²SCAN+rVV10, optB88-vdW and RPBE are single points on those structures. optB88-vdW is close kin to rev-vdW-DF2, so their agreement shows little. RPBE has no dispersion, so it binds large fragments too weakly, to the slab and to each other. A star marks what is adsorbed. Energies are electronic, with no zero-point energy unless they say so. PET-MAD ran with D3 dispersion. The slab is Mo64, with its lowest 32 atoms held, in a cell of 1.12 nm² by 22.5 Å, with a dipole correction. Its k-mesh is 2×2 shifted for structures and 3×3 for energies, which are extrapolated from a Gaussian smearing of 0.2 eV. Each energy had a search for lower electronic states. rev-vdW-DF2's also tested for a magnet, and the other methods have spin only where it found one. In a bond or a structure the slab's atoms are marked (s) and the layer's (l), and z is from the slab's highest atom under the layer alone. Atoms count as bonded within 1.22 times the sum of their covalent radii plus 0.1 Å, and hollows of different stacking aren't told apart. Wavenumbers are with the slab held still, so by the reduced mass the stretch of a bond to one of its atoms is too low, by up to about half where that atom is much the lighter. The layer is held still too, so the stretch of a heavy atom's bond to one of its light atoms can be several times too low. The layer's copies are spectators, and whatever the equation names is added to them. Every structure has that same count, which stay whole on the slab but are arranged anew, and its energy is taken against the layer alone, as its own search arranged it, which needn't be the lowest way. What is added can squeeze the spectators into the rest of a small cell, which can cost more than on a wide face at this coverage. Only a metal atom that is added, bare or in a complex, may bond to spectators, and not if one of its ligands is their like. Any other bond to one counts as another species, and so as another step. Whether such a layer would form, or last at a process's temperature, isn't tested here.", "the_layer_alone_in_rev-vdW-DF2": {"copies_by_their_bonds": {"C to 2 Mo (×4); H to 1 Mo": 1, "C to 1 Mo; C to 2 Mo (×2); C to 3 Mo; H to 1 Mo (×2)": 1}}, "known_errors": ["Against 9 binding energies of H, O and small molecules on Ru, Rh and Ir, derived from measurements, the mean absolute error was 0.33 eV (29% of the mean size) in rev-vdW-DF2, 0.49 (43%) in r²SCAN+rVV10, 0.33 (29%) in optB88-vdW and 0.29 (25%) in RPBE. In rev-vdW-DF2, all of them were too strong. RPBE's error is mostly that of NH₃ and two alkanes, which it binds too weakly or not at all. In rev-vdW-DF2, 7 differences between them of over 0.2 eV (0.61 on average) were 25% off, and 100% had the right sign. So rev-vdW-DF2 missed our pass mark (0.2 eV and 25%, with differences under 50% off and 85% right in sign). Trends between faces are barely tested. No measured case had a halogen, a precursor or a large ligand, or was on Mo or a compound.", "That check is of clean faces. Among spectators only two values were checked, water's binding among O on Ru and CO's barrier to burning among O on Rh (with 0.44 of a layer, against the measured 0.5), and the mean absolute error was 0.18 eV (20% of the mean size) in rev-vdW-DF2, 0.33 (37%) in r²SCAN+rVV10, 0.18 (21%) in optB88-vdW and 0.27 (30%) in RPBE. These are too few for a pass.", "A lower arrangement may exist. A fragment that is no step's reactant has seldom had such a start.", "Of 161 random states and tops on covered faces, a search twice as long from another seed found one lower by over 0.1 eV for 29 (18%), by 1.12 eV at most, and only a higher one for 25. It found one for 1 of the 2 that had none.", "In 14 random cases with no spin in the narrower cells, VASP's r²SCAN+rVV10 gave the saddles' heights over their two ends within 0.008 eV of this program's on average (1.0% of their mean size), and 0.04 eV at worst."], "search": "The learned potential PET-MAD relaxed 72 starts, and then 32 changes to the lowest. Some were set aside, as a spectator broke up (6 starts). Another learned potential relaxed the lowest again. DFT relaxed 4 of the proposed structures.", "reaction": "H2O(g) → O* + H2(g)", "its_energy_eV": {"covered": {"rev-vdW-DF2": -1.94, "r²SCAN+rVV10": -2.08, "optB88-vdW": -2.0, "RPBE": -1.46, "range": "0.62 eV, 33% of their mean size (0.14 eV without RPBE)", "signs": "agree"}, "clean": {"rev-vdW-DF2": -1.82, "r²SCAN+rVV10": -1.92, "optB88-vdW": -1.91, "RPBE": -1.41}}, "rise_from_the_clean_face_eV": {"rev-vdW-DF2": -0.11, "r²SCAN+rVV10": -0.16, "optB88-vdW": -0.08, "RPBE": -0.05, "range": "0.11 eV, of values near zero (0.08 eV without RPBE)", "signs": "agree"}, "in_rev-vdW-DF2": {"bonded": "O to 3 Mo", "bonded_on_the_clean_face": "O to 3 Mo", "bonds_to_the_slab_Å": {"O1–Mo(s)": [2.03, 2.05, 2.09]}, "bader_charge_e": -1.09, "work_function_eV": {"the_layer_alone": 3.87, "with_it": 3.89}, "wavenumbers_cm-1": "333 349 503", "to_the_nearest_spectators_Å": ["O1–C(l) 2.99", "O1–H(l) 3.69"], "structure_Å": "O1 0.00 0.00 1.11; Mo(s) -1.46 -0.82 -0.06; Mo(s) 1.31 -0.90 -0.15; Mo(s) 0.32 1.71 -0.03; C(l) -1.01 2.75 1.76; H(l) 3.24 1.64 1.75"}, "run_times": ["a search for a fragment's layers with the learned potential PET-MAD (114 atoms): 840 s on 16 vCPUs (AMD EPYC).", "anneals by molecular dynamics, and relaxations with a learned potential, and not DFT (84 atoms): 120 s on one shared H100.", "relaxations with a learned potential, and not DFT, 2 runs (84 to 85 atoms): 2 s each on one shared H100.", "rev-vdW-DF2 relaxation of a slab in our DFT code, 8 runs (84 to 85 atoms): 59 to 126 s each on 16 vCPUs (AMD EPYC, Intel Xeon).", "rev-vdW-DF2 single point on a slab in our DFT code, with a search for lower electronic states, 4 runs (84 to 85 atoms): 33 to 754 s each on 16 vCPUs (AMD EPYC, Intel Xeon).", "a search for a fragment's poses with the learned potential PET-MAD (65 atoms): 39 s on 16 vCPUs (AMD EPYC).", "a search for a fragment's poses among spectators with the learned potential PET-MAD (85 atoms): 200 s on 16 vCPUs (AMD EPYC).", "r²SCAN+rVV10 single point on a slab in our DFT code, with a search for lower electronic states, 2 runs (84 to 85 atoms): 197 to 206 s each on 16 vCPUs (AMD EPYC, Intel Xeon).", "optB88-vdW single point on a slab in our DFT code, with a search for lower electronic states, 2 runs (84 to 85 atoms): 70 to 73 s each on 16 vCPUs (AMD EPYC).", "RPBE single point on a slab in our DFT code, with a search for lower electronic states, 2 runs (84 to 85 atoms): 38 to 57 s each on 16 vCPUs (AMD EPYC).", "rev-vdW-DF2 force constants of an adsorbate by finite differences in our DFT code (85 atoms): 99 s on 16 vCPUs (AMD EPYC)."]}